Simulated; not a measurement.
{"formula": "NaFe(PO4)F", "space_group": "C2/c", "property": "band gap", "method": {"name": "HSE06, without phonons or spin–orbit coupling", "program": "dft", "known_error": "In our tests on 44 magnetic insulators of 3d metals, HSE06 missed the measured gap, mostly an edge of absorption, by 0.7 eV on average, and was usually too wide."}, "notes": ["Whether the gap is direct is judged in the zone of the magnetic cell, which is twice as large as the crystal's primitive cell and folds its bands.", "Excitations within a partly filled d shell can absorb light far below this gap.", "The remaining notes are on the crystal's structure and ground state.", "r²SCAN+U can choose the wrong magnetic order, or give one to a crystal that really has none."], "structure": {"cell": {"a": 6.557, "b": 8.467, "c": 7.251, "beta": 115.64}, "sites": [["Na", "4e", 0, 0.3376, 0.25], ["Fe", "4a", 0, 0, 0], ["P", "4e", 0, 0.6843, 0.25], ["O", "8f", 0.1027, 0.212, 0.6358], ["O", "8f", 0.1823, 0.4258, 0.903], ["F", "4e", 0, 0.0824, 0.25]], "relaxed_in": "r²SCAN+U (U = 2.5 eV on Fe)", "starting_structure": "a calculated one from the Open Quantum Materials Database"}, "values": {"band_gap_eV": 3.67, "gap_type": "direct", "least_direct_gap_eV": 3.67, "sizes_of_the_largest_moments_within_atomic_spheres_μB": {"Fe": 4.08}}, "ground_state": {"method": "r²SCAN+U", "program": "dft", "energy_above_hull_meV_per_atom": 0, "band_gap_eV": 2.53, "magnetic_order": "antiferromagnetic"}, "run_times": {"this_property": ["HSE06 single point with band energies (32 atoms, 24 k-points, bands at 5 k-points, spin-polarised): 66 s on 16 vCPUs (Intel Xeon)."]}}